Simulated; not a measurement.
{"formula": "Y5ZrZn4", "space_group": "P4/mmm", "property": "Bader charges", "method": {"name": "r²SCAN, with Bader's analysis of the density", "program": "our DFT code", "known_error": "In our tests on over 100 crystals, our DFT code's and VASP's mean charges of an element differed by 0.01 e in the median, and by about 0.3 e at most, in perchlorates, where our DFT code's match a calculation with all the electrons."}, "notes": ["Sites are numbered by element in the order of the structure's list, and are given only where an element's atoms differ by 0.05 e or more.", "A Bader charge is not an oxidation state: in a salt it's usually smaller, and in an alloy it also counts how the atoms share the space.", "Our own script averages the atoms' charges, and gives any maximum of the density on a bond between two like atoms of a non-metal or metalloid to those atoms.", "Electrons between the atoms, as in an electride, count as an atom's unless the density has a maximum there.", "The remaining notes are on the crystal's structure and ground state.", "r²SCAN can give a metal moments that are too large, or that the real one lacks, and can choose the wrong order."], "structure": {"cell": {"a": 3.534, "c": 19.04}, "sites": [["Y", "1a", 0, 0, 0], ["Y", "2g", 0, 0, 0.1887], ["Y", "2g", 0, 0, 0.3799], ["Zr", "1d", 0.5, 0.5, 0.5], ["Zn", "2h", 0.5, 0.5, 0.0945], ["Zn", "2h", 0.5, 0.5, 0.2842]], "relaxed_in": "r²SCAN", "starting_structure": "a calculated one from the Alexandria database"}, "values": {"mean_charges_e": {"Y": 1.39, "Zr": -0.98, "Zn": -1.49}, "charges_of_unlike_sites_e": {"Y1": 1.49, "Y2": 1.48, "Y3": 1.25}, "mean_basin_volumes_Å3": {"Y": 18.2, "Zr": 35.6, "Zn": 27.8}}, "ground_state": {"method": "r²SCAN", "program": "our DFT code", "energy_above_hull_meV_per_atom": 40, "magnetic_order": "antiferromagnetic"}, "run_times": {"this_property": ["Our DFT code, r²SCAN single point with Bader charges (20 atoms, 200 k-points, spin-polarised): 34 s on 16 vCPUs (AMD EPYC)."]}}